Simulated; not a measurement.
{"formula": "Hf3TiSb2P2", "space_group": "P3m1", "property": "electric field gradients and quadrupole couplings", "method": {"name": "r²SCAN", "program": "dft", "known_error": "In our tests on 74 crystals, 83 quadrupole couplings of various elements lay typically 10% from the measured ones, and within 25% four times in five, though small ones can be far off."}, "notes": ["The gradients are for atoms at rest. Vzz is the tensor's principal value of largest size. A coupling is the size of eQVzz/h, for the isotope's tabulated quadrupole moment Q (Stone, IAEA, INDC(NDS)-0833, 2021). A site's number counts its element's sites in the structure's order.", "Spin–orbit coupling is left out, which can move the gradients at and beside Hf and Sb. In our tests it moved some heavy elements' by next to nothing, and Bi's in Bi₂Se₃ by over half."], "structure": {"cell": {"a": 3.767, "c": 12.967}, "sites": [["Hf", "1a", 0, 0, 0], ["Hf", "1a", 0, 0, 0.3005], ["Hf", "1b", "1/3", "2/3", 0.5106], ["Ti", "1b", "1/3", "2/3", 0.8018], ["Sb", "1a", 0, 0, 0.6619], ["Sb", "1b", "1/3", "2/3", 0.1505], ["P", "1c", "2/3", "1/3", 0.4055], ["P", "1c", "2/3", "1/3", 0.8944]], "relaxed_in": "r²SCAN", "starting_structure": "a calculated one from the Open Quantum Materials Database"}, "values": {"sites": {"Hf1": {"Vzz_1e21_V_per_m2": -3.47, "asymmetry": 0.0, "isotope": "177Hf", "quadrupole_coupling_size_MHz": 283, "highest_NQR_line_MHz": 60.6}, "Hf2": {"Vzz_1e21_V_per_m2": -4.64, "asymmetry": 0.0, "isotope": "177Hf", "quadrupole_coupling_size_MHz": 378, "highest_NQR_line_MHz": 81.1}, "Hf3": {"Vzz_1e21_V_per_m2": -4.93, "asymmetry": 0.0, "isotope": "177Hf", "quadrupole_coupling_size_MHz": 402, "highest_NQR_line_MHz": 86.1}, "Ti": {"Vzz_1e21_V_per_m2": -1.21, "asymmetry": 0.0, "isotope": "49Ti", "quadrupole_coupling_size_MHz": 7.23, "highest_NQR_line_MHz": 1.55}, "Sb1": {"Vzz_1e21_V_per_m2": -5.37, "asymmetry": 0.0, "Vzz_axis": "along c", "isotope": "121Sb", "quadrupole_coupling_size_MHz": 70.5, "highest_NQR_line_MHz": 21.2}, "Sb2": {"Vzz_1e21_V_per_m2": -3.05, "asymmetry": 0.0, "Vzz_axis": "along c", "isotope": "121Sb", "quadrupole_coupling_size_MHz": 40.0, "highest_NQR_line_MHz": 12.0}, "P1": {"Vzz_1e21_V_per_m2": 0.34, "asymmetry": 0.0}, "P2": {"Vzz_1e21_V_per_m2": 0.59, "asymmetry": 0.0}}}, "ground_state": {"method": "r²SCAN", "program": "dft", "energy_above_hull_meV_per_atom": 3, "magnetic_order": "none"}, "notes_on_the_results": {"notes": ["By Löwdin's projections, Sb1's p orbital along the axis of Vzz holds 1.29 electrons, and the two across it 1.22 each on average; Sb2's p orbital along the axis of Vzz holds 1.28 electrons, and the two across it 1.21 each on average. These counts move charge from anions to cations, so they compare only between sites with like neighbours, and to about 0.03 electron. In our tests an imbalance of under 0.2 electron followed the gradient poorly.", "At Hf1, Hf2, Hf3, Ti, P1 and P2, a coarser mesh of k-points may change the gradient by up to a quarter, or by 0.04 × 10²¹ V/m² where it is small."]}, "run_times": {"this_property": ["r²SCAN single point with electric field gradients, 2 runs (8 atoms): 13 s (1,445 k-points) and 26 s (3,388 k-points) on 16 vCPUs (AMD EPYC).", "r²SCAN single point (8 atoms, 676 k-points): 42 s on 4 vCPUs (AMD EPYC).", "Together these used 13 vCPU-minutes."]}}